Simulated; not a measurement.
{"formula": "K3CoO3", "space_group": "P6_3/m", "property": "magnetic ordering temperature, exchange couplings and magnons", "method": {"name": "r²SCAN+U (U = 2.3 eV on Co) fit to collinear orders' energies, with a classical Monte Carlo", "program": "The DFT code and UppASD 6.0.2", "known_error": "On oxides and fluorides with a U it was mostly too low, and came within a quarter of the measured ordering temperature for 7 of 9 in our first test but only 1 of 11 in a second, where it gave 0.1 to 2 times the measured one, and it was far too high for a ferromagnetic iodide."}, "notes": ["The couplings are from the energies of collinear orders, with the relaxed crystal held. 11 runs were made, in cells of up to 28 atoms. The k-meshes have 18 to 45 points.", "The Curie–Weiss temperature is much rougher than an ordering temperature, and can have the wrong sign where couplings compete.", "A coupling's neighbours are the number of such pairs that an atom of its first site has, on average.", "With the same couplings, quantum spins S would have mean-field and Curie–Weiss temperatures (S + 1)/S times as large as these classical ones.", "With a U the couplings and magnons may still be too strong. Classical spins order too low, which can hide that in the temperature.", "The remaining notes are on the crystal's structure and ground state.", "In our tests on oxides, the gap in r²SCAN with a U missed measured ones by 0.5 eV on average, and was about as often too wide as too narrow.", "r²SCAN+U can choose the wrong magnetic order, or give one to a crystal that really has none."], "values": {"curie_temperature_K": 10, "mean_field_temperature_K": 15, "curie_weiss_temperature_K": 15, "model_keeps_the_order": true, "magnon_bandwidth_meV": 4.4, "spin_wave_stiffness_meV_Å2": 8.0, "exchange_stiffness_pJ_per_m": 0.09, "mean_spins_with_what_they_induce_μB": {"Co": 4.0}, "chief_couplings": [{"pair": "Co–Co", "distance_Å": 5.21, "neighbours": 6, "J_meV": 0.74}, {"pair": "Co–Co", "distance_Å": 5.49, "neighbours": 2, "J_meV": -0.26}, {"pair": "Co–Co", "distance_Å": 7.68, "neighbours": 6, "J_meV": 0.01}, {"pair": "Co–Co", "distance_Å": 9.28, "neighbours": 6, "J_meV": 0.0}]}, "structure": {"cell": {"a": 7.679, "c": 5.488}, "sites": [["K", "6h", 0.3642, 0.0953, 0.25], ["Co", "2c", "1/3", "2/3", 0.25], ["O", "6h", 0.1189, 0.696, 0.25]], "relaxed_in": "r²SCAN+U (U = 2.3 eV on Co)", "starting_structure": "a calculated one, made by putting other elements into a structure from the Materials Project or the Crystallography Open Database and relaxing it with the learned potential PET-OMat"}, "ground_state": {"method": "r²SCAN+U", "program": "dft", "energy_above_hull_meV_per_atom": 13, "magnetic_order": "ferromagnetic"}, "notes_on_the_results": {"notes": ["They are fitted to E = −Σ J e·e over pairs of unit vectors, so a positive J favours parallel spins. There are 4 couplings, out to 9.3 Å, which take in those of longer bonds. The fit misses the energies by 0.01 meV per spin, where those energies span 4.4 meV per spin.", "All of one atom's couplings add up to: Co +3.92 meV.", "In the model this order is stable against every small turn, so no spiral, canting or other order lies lower.", "The magnons are from linear spin-wave theory without anisotropy. Their stiffness is the geometric mean of three principal values that run from 4.3 to 11 meV Å².", "The remaining notes are on the crystal's structure and ground state.", "The crystal lies 13 meV per atom above another structure of this formula, one built by analogy with a form of K₃MnO₃, in space group C2/m."]}, "run_times": {"this_property": ["r²SCAN+U single point, 4 runs (spin-polarised): from 21 s (14 atoms, 45 k-points) to 54 s (28 atoms, 3×3×3 k-mesh) on 4 vCPUs (Intel Xeon), summing to 2.2 min.", "r²SCAN+U single point, 7 runs (28 atoms, spin-polarised): from 9 s to 21 s (both of those: 18 k-points) on 16 vCPUs (Intel Xeon), summing to 1.9 min.", "UppASD, classical Heisenberg Monte Carlo temperature scan with the model's ground state and spin waves (2 spins and 20 couplings per cell, supercells of some thousands of spins): 21 s on 16 vCPUs (AMD EPYC).", "Together these used 44 vCPU-minutes."]}}